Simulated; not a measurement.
{"series": "CCHCHCCHC* → CHCCHCHC* + C* on Rh(111)", "what_changes": "the layer that covers the face", "about": "These values are gathered from the members' own records, and the series may have further members that aren't given here. A pair of members is compared in the methods that have both. The methods disagree on it if two put it in opposite orders, each by more than any stated margin, and it's otherwise too close to tell if one is within that margin. Signs are counted likewise. A percentage is null where the mean size is within the margin. Agreement between methods doesn't show that they're right.", "quantities": [{"quantity": "the top above the reactants, in eV", "methods_and_checks": ["Plane-wave PAW DFT. rev-vdW-DF2 made the structures and vibrations, from starts that learned potentials proposed, and r²SCAN+rVV10, optB88-vdW and RPBE are single points on those structures. optB88-vdW is close kin to rev-vdW-DF2, so their agreement shows little. RPBE has no dispersion, so it binds large fragments too weakly, to the slab and to each other. A star marks what is adsorbed. Energies are electronic, with no zero-point energy unless they say so. PET-MAD ran with D3 dispersion. A covered cell keeps its whole layer, and no barrier to getting through that is counted. Against 15 barriers of small molecules on Ru, Rh, Ir and NiAl, derived from measurements (three are those of functionals that match molecular beams, one of them RPBE), the mean absolute error was 0.41 eV (46% of the mean size) in rev-vdW-DF2, 0.50 (55%) in r²SCAN+rVV10, 0.35 (39%) in optB88-vdW and 0.16 (18%) in RPBE. On average rev-vdW-DF2 put the 7 from the gas 0.56 eV (77%) too low, the 5 splittings on the surface 0.29 eV (31%) too low and the 3 recombinations 0.28 eV (22%) too high. In rev-vdW-DF2, 29 differences between them of over 0.2 eV (0.87 on average) were 58% off, and 86% had the right sign. So rev-vdW-DF2 missed our pass mark (0.2 eV and 25%, with differences under 50% off and 85% right in sign). RPBE met it. Trends between faces are barely tested. No measured case had a halogen, a precursor or a large ligand, or was on Mo or a silicide. That check is of clean faces. Among spectators only two values were checked, water's binding among O on Ru and CO's barrier to burning among O on Rh (with 0.44 of a layer, against the measured 0.5), and the mean absolute error was 0.18 eV (20% of the mean size) in rev-vdW-DF2, 0.33 (37%) in r²SCAN+rVV10, 0.18 (21%) in optB88-vdW and 0.27 (30%) in RPBE. These are too few for a pass."], "members": [{"member": "none", "rev-vdW-DF2": 1.34, "r²SCAN+rVV10": 1.43, "optB88-vdW": 1.23, "RPBE": 1.16}, {"member": "I*, 3 in the cell, or 3.0 a nm²", "rev-vdW-DF2": 1.34, "r²SCAN+rVV10": 1.36, "optB88-vdW": 1.35, "RPBE": 1.41}, {"member": "CO*, 4 in the cell, or 4.0 a nm²", "rev-vdW-DF2": 1.37, "r²SCAN+rVV10": 1.47, "optB88-vdW": 1.26, "RPBE": 1.24}, {"member": "N*, 4 in the cell, or 4.0 a nm²", "note": "Its own record lists doubts. ", "rev-vdW-DF2": 1.5, "r²SCAN+rVV10": 1.63, "optB88-vdW": 1.38, "RPBE": 1.28}, {"member": "O*, 6 in the cell, or 6.0 a nm²", "note": "Its own record lists doubts. ", "rev-vdW-DF2": 1.43, "r²SCAN+rVV10": 1.4, "optB88-vdW": 1.44, "RPBE": 1.54}], "agreement": {"margin": 0.05, "all methods but RPBE": {"on_each_member's_sign": {"agree": 5, "disagree": 0}, "on_each_pair's_order": {"agree": 2, "disagree": 4, "too_close_to_tell": 4}}, "all methods": {"on_each_member's_sign": {"agree": 5, "disagree": 0}, "on_each_pair's_order": {"agree": 1, "disagree": 5, "too_close_to_tell": 4}}, "r²SCAN+rVV10 against rev-vdW-DF2": {"on_each_member's_sign": {"agree": 5, "disagree": 0}, "on_each_pair's_order": {"agree": 4, "disagree": 1, "too_close_to_tell": 5}, "mean_difference": 0.062, "mean_absolute_difference_as_percent_of_the_mean_size": 5.3, "mean_absolute_difference_in_changes_between_members_as_percent_of_their_mean_size": 97.6}, "optB88-vdW against rev-vdW-DF2": {"on_each_member's_sign": {"agree": 5, "disagree": 0}, "on_each_pair's_order": {"agree": 5, "disagree": 1, "too_close_to_tell": 4}, "mean_difference": -0.064, "mean_absolute_difference_as_percent_of_the_mean_size": 5.2, "mean_absolute_difference_in_changes_between_members_as_percent_of_their_mean_size": 92.7}, "RPBE against rev-vdW-DF2": {"on_each_member's_sign": {"agree": 5, "disagree": 0}, "on_each_pair's_order": {"agree": 4, "disagree": 2, "too_close_to_tell": 4}, "mean_difference": -0.07, "mean_absolute_difference_as_percent_of_the_mean_size": 10.2, "mean_absolute_difference_in_changes_between_members_as_percent_of_their_mean_size": 222.0}}}]}